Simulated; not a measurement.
{"formula": "BaMgIn", "space_group": "Imm2", "property": "plasma frequency and Fermi velocity", "method": {"name": "r²SCAN", "program": "The DFT code and BoltzTraP2 26.3.1", "known_error": "In our tests on 28 metals, its plasma frequencies missed the measured ones by 13% in the median and were mostly too high, most of all in the magnets Fe and FeSn, at 1.7 and 2.6 times the measured."}, "notes": ["BoltzTraP2 interpolated the bands from 439 irreducible k-points. The sums over the Fermi surface are at 300 K, without spin–orbit coupling. The plasma frequency is Drude's, unscreened. All electrons are taken to have one mean free path λ, which isn't calculated. Correlations that make electrons heavier are left out.", "These are the figures of the magnetic order that is given, and can change much with that order."], "caution": "The crystal's structure or ground state is in some doubt; see the notes after the results.", "values": {"plasma_frequency_eV": 2.42, "rms_fermi_velocity_1e5_m_per_s": 3.63, "resistivity_times_mean_free_path_1e-16_ohm_m2": 35.5, "lowest_plasma_frequency_eV": 2.1, "highest_plasma_frequency_eV": 2.74, "resistivity_times_mean_free_path_along_best_axis_1e-16_ohm_m2": 29.5, "resistivity_times_mean_free_path_along_worst_axis_1e-16_ohm_m2": 41.1, "spin_polarisation_of_current_percent": 28}, "structure": {"cell": {"a": 5.296, "b": 8.628, "c": 8.883}, "sites": [["Ba", "2a", 0, 0, 0], ["Ba", "2b", 0, 0.5, 0.0856], ["Mg", "4d", 0, 0.199, 0.3808], ["In", "4d", 0, 0.3131, 0.711]], "relaxed_in": "r²SCAN", "starting_structure": "a calculated one from the Open Quantum Materials Database"}, "ground_state": {"method": "r²SCAN", "program": "dft", "energy_above_hull_meV_per_atom": 33, "magnetic_order": "ferromagnetic", "kind_of_order_is_decided_in_this_method": false}, "notes_on_the_results": {"notes": ["The plasma frequency is 2.74 eV along a, 2.37 along c and 2.10 along b, with a root mean square of 2.42.", "The resistivity times λ is 29.5 × 10⁻¹⁶ Ω m² along a, 38.0 along c and 41.1 along b, with a harmonic mean of 35.5.", "The mean plasma frequency is 1.93 eV for the majority spin and 1.45 eV for the minority spin, which add in squares. In these sums the two spins have 0.46 and 0.12 states per eV and atom, with root-mean-square velocities of 3.25 and 4.83 × 10⁵ m/s. With one relaxation time, the current's spin polarisation is 28%, in favour of the majority spin.", "The remaining notes are on the crystal's structure and ground state.", "The crystal lies 33 meV per atom above another structure of this formula, one from Alexandria in space group P4/nmm.", "The magnetic order is undecided, since no order with opposed spins was tried. DFT often gives a metal weak moments that the real one lacks, so this one's may not be real."]}, "run_times": {"this_property": ["r²SCAN single point with band energies, 5 runs (6 atoms, 500 k-points, spin-polarised): from 30 s (bands at 71 k-points) to 51 s (bands at 320 k-points) on 16 vCPUs (Intel Xeon), summing to 3.5 min.", "BoltzTraP2, band interpolation and Boltzmann transport, 3 runs (6 atoms, 7 bands): from 6 s (71 irreducible k-points) to 6 s (439 irreducible k-points) on 4 vCPUs (Intel Xeon), summing to 18 s.", "Together these used 57 vCPU-minutes."]}}